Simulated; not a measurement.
{"formula": "ZrPtAl", "space_group": "P-62m", "property": "electron–phonon coupling and superconductivity", "method": {"name": "Harmonic phonons and their coupling to the electrons by linear response in r²SCAN, without spin–orbit coupling, and then the isotropic Eliashberg equations, with an assumed μ* of 0.13, the conventional value (arXiv:cond-mat/9604124), which we take at the phonons' root mean square energy", "program": "dft", "known_error": "In our tests on 39 superconductors it gave 0.3 to 5.5 times the measured transition temperature, and typically 1.3 times, on 20 its λ was typically 1.5 times the value inferred from experiment, and a few metals that hardly superconduct, or don't, got transitions of up to 12 K."}, "notes": ["The mesh of phonons stands for a supercell 12 Å wide. The electrons' smearing of 0.4 eV, with which the phonons were calculated, can hide a weak charge-density wave. For the sums over the Fermi surface, the phonons and their coupling were interpolated onto a much denser mesh.", "Spin–orbit coupling is left out, which may matter with Pt.", "Our own script gets the gap at 0 K, which is Δ and not 2Δ, from the isotropic transition by Mitrović's fit, the coherence length from that gap, and the penetration depth from λ and the plasma energy, as means over directions for a crystal without defects."], "caution": "Some of these results are doubtful; see the notes after them.", "structure": {"cell": {"a": 6.801, "c": 3.984}, "sites": [["Zr", "3f", 0.4145, 0, 0], ["Pt", "1a", 0, 0, 0], ["Pt", "2d", "1/3", "2/3", 0.5], ["Al", "3g", 0.7524, 0, 0.5]], "relaxed_in": "r²SCAN", "starting_structure": "a calculated one from the Materials Project"}, "values": {"electron_phonon_coupling_lambda": 0.55, "lambda_by_the_element_that_moves": {"Zr": 0.2, "Pt": 0.3, "Al": 0.06}, "three_lowest_branches_share_of_lambda_percent": 37, "most_strongly_coupled_share_of_the_zone_that_gives_half_of_lambda_percent": 43, "superconducting_temperature_K": 1.5, "superconducting_temperature_at_other_mu_star_K": {"0.10": 2.3, "0.16": 0.85}, "superconducting_temperature_anisotropic_K": 1.6, "superconducting_temperature_by_mcmillans_formula_K": 1.7, "superconducting_temperature_by_allen_and_dynes_formula_K": 1.7, "superconducting_gap_meV": 0.23, "gap_spread_percent": 62, "london_penetration_depth_nm": 75, "coherence_length_nm": 210, "sommerfeld_coefficient_with_phonon_enhancement_mJ_per_K2_per_mol_of_formula_units": 6.6, "states_of_both_spins_at_fermi_level_per_eV_per_atom": 0.6, "plasma_energy_eV": 3.3, "root_mean_square_fermi_speed_1e6_m_per_s": 0.35, "coupling_weighted_logarithmic_mean_phonon_energy_meV": 13, "coupling_weighted_root_mean_square_phonon_energy_meV": 16, "lambda_times_mean_square_phonon_energy_meV2": 150, "phonon_energy_below_which_half_of_lambda_lies_meV": 13, "highest_phonon_energy_meV": 43}, "ground_state": {"method": "r²SCAN", "program": "dft", "energy_above_hull_meV_per_atom": 0, "magnetic_order": "none"}, "notes_on_the_results": {"notes": ["The anisotropic transition temperature is from equations that let the gap vary over the Fermi surface, and follow the density of states away from the Fermi level. At a quarter of that temperature, the middle 90% of the states at the Fermi level have gaps of 0.15 to 0.29 meV, a spread of 62% of their mean.", "With an eighth of the points on the mesh for the Fermi surface, λ comes out within 1%, and the transition within 0.1 K. The full mesh's density of states is within 3% of the converged one. The phonons' own mesh wasn't refined. At q = (0, 0, 0.5) and q = (0.5, 0, 0.5) in the reciprocal axes of the cell that is given, where a distortion would double the primitive cell, the phonons are merely interpolated, so an instability there could be missed."]}, "run_times": {"this_property": ["r²SCAN single point, 2 runs (9 atoms): 8 s (96 k-points) and 19 s (832 k-points) on 4 vCPUs (AMD EPYC).", "r²SCAN relaxation (9 atoms, 360 k-points, 2 steps): 17 s on 4 vCPUs (AMD EPYC).", "r²SCAN DFPT electron–phonon coupling with its ground state, Boltzmann resistivity and Eliashberg equations (9 atoms, 324 k-points, 12-point q-mesh, 6,144-point fine k- and q-mesh): 4.0 min on 60 vCPUs (AMD EPYC).", "Together these used 4.0 vCPU-hours."]}}